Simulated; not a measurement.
{"formula": "C11H19NO6", "space_group": "P-1", "property": "spin–orbit splittings at the band edges", "method": {"name": "r²SCAN with spin–orbit coupling", "program": "dft", "known_error": "In our tests on 11 semiconductors with no atom heavier than tellurium, r²SCAN's split-off energies were typically 5% under the measured ones (in Carrier and Wei, arXiv:cond-mat/0403409), while its gaps are usually too narrow, and its spin splittings have had only one test against measurement (Sakano et al., arXiv:1205.3005)."}, "notes": ["The bands, and so the gap, were made self-consistent with spin–orbit coupling, with no atom moved.", "The crystal has an inversion, which with time reversal keeps every level twofold, so no band's spins are split.", "Coordinates of k are in the reciprocal axes of the conventional cell.", "The remaining notes are on the crystal's structure and ground state.", "In a crystal of molecules, the gap in r²SCAN+rVV10 was typically 35 to 45% narrower than by G₀W₀ in our tests."], "values": {"r²SCAN_gap_without_the_coupling_eV": 5.15, "r²SCAN_gap_with_the_coupling_eV": 5.15, "valence_top_at": "Γ", "conduction_bottom_at": "near k = (0.25, −0.42, 0)", "valence_spin_splitting_meV": 0, "valence_spin_splitting_coefficient_α_eV_Å": 0, "conduction_spin_splitting_meV": 0, "conduction_spin_splitting_coefficient_α_eV_Å": 0}, "structure": {"cell": {"a": 7.445, "b": 8.403, "c": 9.484, "alpha": 91.47, "beta": 94.13, "gamma": 96.94}, "sites": [["C", "2i", 0.1241, 0.1499, 0.3057], ["C", "2i", 0.1764, 0.3253, 0.8063], ["C", "2i", 0.2004, 0.0111, 0.3772], ["C", "2i", 0.213, 0.1531, 0.8221], ["C", "2i", 0.2224, 0.6006, 0.9253], ["C", "2i", 0.2275, 0.5732, 0.6638], ["C", "2i", 0.2515, 0.4254, 0.9398], ["C", "2i", 0.253, 0.3949, 0.6731], ["C", "2i", 0.2808, 0.7013, 0.0608], ["C", "2i", 0.2998, 0.6398, 0.5306], ["C", "2i", 0.3101, 0.67, 0.7958], ["H", "2i", -0.0064, 0.1647, 0.3464], ["H", "2i", 0.028, 0.3237, 0.7979], ["H", "2i", 0.0755, 0.6076, 0.9084], ["H", "2i", 0.0808, 0.5794, 0.6525], ["H", "2i", 0.1019, 0.1282, 0.1914], ["H", "2i", 0.1082, 0.8998, 0.3592], ["H", "2i", 0.1901, 0.3757, 0.0323], ["H", "2i", 0.1873, 0.3284, 0.5792], ["H", "2i", 0.2046, -0.013, 0.9612], ["H", "2i", 0.215, 0.2614, 0.3271], ["H", "2i", 0.2261, 0.0341, 0.4911], ["H", "2i", 0.2663, 0.6102, 0.3245], ["H", "2i", 0.2906, 0.7961, 0.7867], ["H", "2i", 0.3544, 0.9435, 0.213], ["H", "2i", 0.397, 0.4174, 0.9557], ["H", "2i", 0.3975, 0.3816, 0.6761], ["H", "2i", 0.4298, 0.8927, 0.3734], ["H", "2i", 0.4567, 0.6629, 0.8079], ["H", "2i", 0.4668, 0.084, 0.3338], ["O", "2i", 0.1643, 0.0952, 0.9435], ["O", "2i", 0.2145, 0.5694, 0.415], ["O", "2i", 0.2797, 0.076, 0.733], ["O", "2i", 0.2865, 0.8521, 0.055], ["O", "2i", 0.3173, 0.6297, 0.1721], ["O", "2i", 0.4249, 0.7494, 0.5285], ["N", "2i", 0.3749, 0.9826, 0.32]], "relaxed_in": "r²SCAN+rVV10", "starting_structure": "a measured one from the Crystallography Open Database"}, "ground_state": {"method": "r²SCAN+rVV10", "program": "dft", "energy_above_hull_meV_per_atom": 96, "magnetic_order": "none"}, "notes_on_the_results": {"notes": ["Without the coupling, neither edge is a threefold level that lies clear of the other bands, so no split-off energy is given."]}, "run_times": {"this_property": ["r²SCAN single point, 2 runs (74 atoms): 10 s (72 k-points) and 14 s (20 k-points) on 16 vCPUs.", "r²SCAN single point with band energies, 3 runs (74 atoms, 20 k-points): from 8 s (bands at 30 k-points) to 35 s (bands at 67 k-points) on 16 vCPUs, summing to 59 s.", "r²SCAN+SOC single point with band energies (74 atoms, 20 k-points, with a search for the band edges over many further k-points): 59 s on 16 vCPUs (Intel Xeon).", "Together these used 38 vCPU-minutes."]}}